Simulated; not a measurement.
{"formula": "Cs2LiWF6", "space_group": "Pmmn", "property": "effective masses", "method": {"name": "r²SCAN+U without spin–orbit coupling or phonons, as the bare bands' conductivity masses, averaged over each edge's carriers at 300 K", "program": "The DFT code and BoltzTraP2 26.3.1"}, "notes": ["A carrier's mass is the harmonic mean over directions.", "The distance to the next band is the least at one k-point, among the states within 0.1 eV of the edge.", "A density-of-states mass is that of one band with both spins which would hold as many carriers.", "Spin–orbit coupling on its heavy atoms can change the masses markedly.", "The moments are held in their order, which a real crystal may have lost at 300 K. Another order, even of nearly the same energy, can halve or double a heavy mass.", "These masses can depend strongly on the U, and with the same U two codes differed by a quarter in one of our tests. Real carriers in such a crystal may hop as small polarons, which are left out.", "The remaining notes are on the crystal's structure and ground state.", "The gap in r²SCAN+U may be too narrow, but a U on Mo or W can also open a gap in a crystal that is really a metal.", "The magnetic orders were compared without spin–orbit coupling, which is strong on W, and can change which is lowest.", "r²SCAN+U can choose the wrong magnetic order, or give one to a crystal that really has none."], "caution": "Some of these results are doubtful; see the notes after them.", "structure": {"origin_choice": 2, "cell": {"a": 6.391, "b": 8.043, "c": 6.664}, "sites": [["Cs", "4e", 0.25, 0.5081, 0.2242], ["Li", "2a", 0.25, 0.25, 0.6494], ["W", "2b", 0.25, 0.75, 0.7202], ["F", "4e", 0.25, 0.011, 0.7225], ["F", "4f", 0.5055, 0.25, 0.4933], ["F", "4f", 0.5282, 0.25, 0.0562]], "relaxed_in": "r²SCAN+U (U = 3 eV on W)", "starting_structure": "a calculated one from the Alexandria database"}, "values": {"electron_mass_mₑ": 0.5, "electron_masses_by_direction_mₑ": {"along c": 0.48, "along a": 0.51, "along b": 0.52}, "electron_density_of_states_mass_mₑ": 0.31, "effective_density_of_conduction_states_at_300_K_per_cm3": 4.4e+18, "conduction_bottom_at": "Γ", "distance_to_the_next_conduction_band_of_its_spin_eV": 0.95, "distance_to_the_conduction_bottom_of_the_other_spin_eV": 0.47, "hole_mass_mₑ": 17, "hole_masses_by_direction_mₑ": {"along b": 11, "along a": 22, "along c": 25}, "hole_density_of_states_mass_mₑ": 12, "effective_density_of_valence_states_at_300_K_per_cm3": 1.1e+21, "valence_top_at": "Γ", "distance_to_the_next_valence_band_of_its_spin_eV": 0.0, "distance_to_the_valence_top_of_the_other_spin_eV": "over 3"}, "ground_state": {"method": "r²SCAN+U", "program": "dft", "energy_above_hull_meV_per_atom": 39, "magnetic_order": "ferromagnetic", "kind_of_order_is_decided_in_this_method": false}, "notes_on_the_results": {"notes": ["Holes, whose edge lies at Γ: 11.1 mₑ along b, 22.4 along a and 24.7 along c, with a harmonic mean of 17.1. Their density-of-states mass, that of one band with both spins which would hold as many carriers as all their valleys do, is 12.5 mₑ. At the edge's own wavevector, the next band of its spin lies 0.01 eV lower. Among the states within 0.1 eV of the edge, that vertical distance falls to zero. The other spin's edge lies about 3.66 eV lower.", "The remaining notes are on the crystal's structure and ground state.", "The lowest calculated mixture of competing phases rests on the fitted energy of W, with which that metal's compounds are usually off by 0.1 eV for each of its atoms, and seldom by over 0.3. Alloys and other metal-rich compounds of W are left out in r²SCAN+U, and one of them might lower the mixture.", "The magnetic order is undecided, since the lowest states are too close to rank with confidence.", "The gap depends on the order: in r²SCAN+U and on the same k-points, another state, with opposed spins and no net moment, has a gap that is 0.26 eV wider."], "on_the_method": {"known_error": "We have no test on magnets or on bands as narrow as its holes', whose masses depend strongly on the functional and the U, and whose real carriers often hop as small polarons."}}, "run_times": {"this_property": ["r²SCAN+U single point with band energies, 6 runs (20 atoms, 120 k-points, spin-polarised): from 10 s (bands at 36 k-points) to 70 s (bands at 320 k-points) on 16 vCPUs, summing to 3.0 min.", "BoltzTraP2, band interpolation and Boltzmann transport (20 atoms, 8 bands, 299 irreducible k-points): 12 s on 4 vCPUs (AMD EPYC).", "Together these used 49 vCPU-minutes."]}}